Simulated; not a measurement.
{"formula": "MnCuAu2", "space_group": "P4/mmm", "property": "relaxed structure and formation energy", "method": {"name": "r²SCAN", "program": "our DFT code", "known_error": "On magnetic metals in our tests, it missed measured formation enthalpies by 0.08 eV per atom and volumes by 2% on average. Its competing phases and elements may have used any of our builds. Put on one zero, their energies agreed within 0.13 meV per atom in nine of ten, but about one magnetic run in fifty ended in another state."}, "notes": ["A learned potential took the relaxation's first steps, and DFT finished it. No distortion of lower symmetry was looked for, except any that an order of spins or orbitals brings, so the crystal may be unstable against one.", "The values with spin–orbit coupling rest on a further run, with no atom moved and the spins started along c. All the others leave it out. In our tests on six compounds, our DFT code and VASP differed by 0.01 eV per atom on average in the coupling's effect on the formation energy.", "The hull is built from a list of measured and predicted phases of these elements, in the same method. Most of those were relaxed by a learned potential and then loosely by DFT, which in a few left the potential's cell as it was.", "In our tests the cohesive energies of 22 transition metals missed by 0.4 eV per atom on average, and a compound carries its elements' errors in proportion.", "The states at the Fermi level are averaged over about 0.1 eV.", "The formation energy is relative to antiferromagnetic δ-Mn (lower in r²SCAN than its usual form), fcc Cu and fcc Au.", "Our list of phases has no other structure of this formula, so none was compared.", "r²SCAN can give a metal moments that are too large, or that the real one lacks, and can choose the wrong order."], "values": {"formation_energy_eV_per_atom": -0.202, "energy_above_hull_meV_per_atom": 23, "cohesive_energy_eV_per_atom": 3.69, "band_gap_eV": 0.0, "states_at_fermi_level_per_eV_per_atom": 0.31, "unenhanced_sommerfeld_coefficient_mJ_per_K2_per_mol_of_atoms": 0.72, "density_g_per_cm3": 13.74, "volume_Å3_per_atom": 15.48, "magnetic_order": "ferromagnetic", "kind_of_order_is_decided_in_this_method": true, "net_moment_μB_per_formula_unit": 4.37, "formation_energy_with_spin_orbit_eV_per_atom": -0.215, "band_gap_with_spin_orbit_eV": 0.0, "states_at_fermi_level_with_spin_orbit_per_eV_per_atom": 0.31, "dimensions_of_bonding": 3, "is_polar": false, "nearest_neighbours_Å": {"Cu–Au": 2.69, "Mn–Au": 2.75}, "neighbours": {"Mn": "8 Au at 2.75 Å, 2 Cu at 2.99 Å and 4 Mn at 3.22 Å", "Cu": "8 Au at 2.69 Å and 2 Mn at 2.99 Å", "Au": "4 Cu at 2.69 Å, 4 Mn at 2.75 Å and 2 Au at 2.88 and 3.09 Å"}, "shortest_distances_of_other_pairs_Å": {"Cu–Cu": 3.22}, "lowest_mixture_of_other_formulas": [{"formula": "MnAu2", "space_group": "I4/mmm", "share_of_atoms": 0.75, "formation_energy_eV_per_atom": -0.299, "structure_is_from": "the Materials Project"}, {"formula": "Cu", "share_of_atoms": 0.25}], "energy_above_that_mixture_meV_per_atom": 23}, "structure": {"cell": {"a": 3.221, "c": 5.971}, "sites": [["Mn", "1a", 0, 0, 0], ["Cu", "1b", 0, 0, 0.5], ["Au", "2h", 0.5, 0.5, 0.2588]], "relaxed_in": "r²SCAN", "before_relaxation": {"source": "a calculated one from the Alexandria database", "space_group": "P4/mmm", "cell": {"a": 3.267, "c": 5.948}, "sites": [["Mn", "1a", 0, 0, 0], ["Cu", "1b", 0, 0, 0.5], ["Au", "2h", 0.5, 0.5, 0.2566]]}}, "run_times": {"relaxation_and_ground_state": ["The learned potential PET-OMat, first guess at the structure, which DFT may not use (4 atoms): 9 s on 4 vCPUs (Intel Xeon).", "Our DFT code, r²SCAN single point, 9 runs (spin-polarised): from 6 s (4 atoms, 150 k-points) to 46 s (8 atoms, 400 k-points, light settings) on 4 vCPUs, summing to 2.9 min.", "Our DFT code, r²SCAN single point, 2 runs (spin-polarised): 19 s (8 atoms, 1,734 k-points) and 35 s (16 atoms, 196 k-points, light settings) on 16 vCPUs (Intel Xeon).", "Our DFT code, r²SCAN relaxation (4 atoms, 576 k-points, spin-polarised, 6 steps): 16 s on 4 vCPUs (Intel Xeon).", "Our DFT code, r²SCAN relaxation, 3 runs (spin-polarised): from 18 s (4 atoms, 3,388 k-points, 7 steps) to 35 s (4 atoms, 3,468 k-points, 7 steps) on 16 vCPUs, summing to 84 s.", "Our DFT code, r²SCAN single point with band energies (4 atoms, 3,468 k-points, bands at 300 k-points, spin-polarised): 9 s on 16 vCPUs (AMD EPYC).", "Our DFT code, r²SCAN single point with density of states (4 atoms, 2,250 k-points, spin-polarised): 25 s on 4 vCPUs (Intel Xeon).", "Our DFT code, r²SCAN+SOC single point with density of states (4 atoms, 2,250 k-points): 24 s on 16 vCPUs (AMD EPYC).", "Together these used 60 vCPU-minutes."]}}